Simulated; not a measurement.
{"formula": "TlMnPuSe3", "space_group": "Cmcm", "property": "relaxed structure and formation energy", "method": {"name": "r²SCAN+rVV10", "program": "dft", "known_error": "On compounds of Pa to Cm in our tests, with or without rVV10, it missed over 50 measured formation enthalpies by 0.07 to 0.08 eV per atom and 147 volumes by 2.2% on average."}, "notes": ["A learned potential took the relaxation's first steps, and DFT finished it. No distortion of lower symmetry was looked for, except any that an order of spins or orbitals brings, so the crystal may be unstable against one.", "The values with spin–orbit coupling rest on a further run, with no atom moved and the spins started along c. All the others leave it out. With Pa to Cm we haven't tested the coupling's effect on the formation energy against measurement, and it can differ much between functionals and between programs.", "The hull is built from a list of measured and predicted phases of these elements, in the same method. Most of those were relaxed by a learned potential and then loosely by DFT, which in a few left the potential's cell as it was.", "In our tests the cohesive energies of 22 transition metals missed by 0.4 eV per atom on average, and a compound carries its elements' errors in proportion.", "In our tests the cohesive energies of Th to Cm missed by up to 1 eV per atom.", "Without spin–orbit coupling, which lowers free atoms of Tl, Pb, Bi and Po, the cohesive energy is too high.", "The density takes Pu's mass number as 244.", "A label such as Se1 counts that element's sites, in the structure's order.", "Our list of phases has no other structure of this formula, so none was compared.", "A partly filled 5f shell has several states in r²SCAN, and a calculation can end in one that is up to 0.1 eV per atom above the lowest, with another gap and another ranking of the magnetic orders.", "The moments on plutonium are the spins alone, without the orbital moment, which opposes the spin and is usually as large or larger. The real moments on plutonium, and their order, may be quite different, or they may vanish. With five 5f electrons plutonium's real moment is about 1 μB at most, and with six it is zero, so a larger spin here doesn't mean a larger real moment.", "Plutonium has no stable isotope, so this crystal is radioactive.", "With spin–orbit coupling a gap in r²SCAN+rVV10 is usually too narrow, so it needn't be nearer the real one than the gap without.", "r²SCAN+rVV10 can choose the wrong magnetic order, or give one to a crystal that really has none."], "caution": "Some of these results are doubtful; see the notes after them.", "structure": {"cell": {"a": 4.234, "b": 14.047, "c": 11.249}, "sites": [["Tl", "4c", 0, 0.2511, 0.25], ["Mn", "4c", 0, 0.5398, 0.25], ["Pu", "4a", 0, 0, 0], ["Se", "4c", 0, 0.9369, 0.25], ["Se", "8f", 0, 0.3663, 0.5631]], "relaxed_in": "r²SCAN+rVV10", "before_relaxation": {"source": "a calculated one from the Alexandria database", "space_group": "Cmcm", "cell": {"a": 4.225, "b": 14.624, "c": 11.195}, "sites": [["Tl", "4c", 0, 0.2482, 0.25], ["Mn", "4c", 0, 0.5369, 0.25], ["Pu", "4a", 0, 0, 0], ["Se", "4c", 0, 0.9368, 0.25], ["Se", "8f", 0, 0.3715, 0.5656]]}}, "values": {"formation_energy_eV_per_atom": -1.206, "energy_above_hull_meV_per_atom": 34, "cohesive_energy_eV_per_atom": 4.14, "band_gap_eV": 0.74, "gap_is_direct": false, "least_direct_gap_eV": 0.78, "density_g_per_cm3": 7.35, "volume_Å3_per_atom": 27.88, "magnetic_order": "antiferromagnetic", "kind_of_order_is_decided_in_this_method": true, "net_moment_μB_per_formula_unit": 0.0, "formation_energy_with_spin_orbit_eV_per_atom": -1.165, "band_gap_with_spin_orbit_eV": 0.6, "dimensions_of_bonding": 3, "is_polar": false, "nearest_neighbours_Å": {"Mn–Se": 2.48, "Pu–Se": 2.92, "Tl–Se": 3.36}, "neighbours": {"Tl": "8 Se (2 at 3.36, 4 at 3.41 and 2 at 3.88 Å) and 2 Mn at 3.65 Å [1 more Se at 4.41 Å]", "Mn": "4 Se (2 at 2.48 and 2 at 2.56 Å), 4 Pu at 3.56 Å and 2 Tl at 3.65 Å [MnSe₄ tetrahedron, angles 107 to 116°]", "Pu": "6 Se (4 at 2.92 and 2 at 2.95 Å) [PuSe₆ octahedron, angles 87 to 93°]", "Se1": "2 Mn at 2.56 Å (111° apart), 2 Pu at 2.95 Å and 2 Tl at 3.36 Å", "Se2": "1 Mn at 2.48 Å, 2 Pu at 2.92 Å and 3 Tl (2 at 3.41 and 1 at 3.88 Å)"}, "lowest_mixture_of_other_formulas": [{"formula": "TlPuSe2", "space_group": "R-3m", "share_of_atoms": 0.667, "formation_energy_eV_per_atom": -1.394, "structure_is_from": "Alexandria"}, {"formula": "MnSe", "space_group": "P6_3/mmc", "share_of_atoms": 0.333, "formation_energy_eV_per_atom": -0.93, "structure_is_from": "the Materials Project"}], "energy_above_that_mixture_meV_per_atom": 34}, "notes_on_the_results": {"notes": ["Through its 8 Se, Tl shares faces with 2 Tl, edges with 4 Tl, 3 Mn and 6 Pu, and corners with 4 Mn and 4 Pu. Through its 4 Se, Mn shares edges with 3 Tl and 4 Pu, and corners with 4 Tl and 2 Mn (Mn–Se–Mn 111°). Through its 6 Se, Pu shares edges with 6 Tl, 4 Mn and 2 Pu, and corners with 4 Tl and 2 Pu (Pu–Se–Pu 145°).", "The formation energy is relative to hcp Tl, antiferromagnetic δ-Mn (lower in r²SCAN+rVV10 than its usual form), distorted δ-Pu (not its usual form, antiferromagnetic in r²SCAN+rVV10, unlike the real metal) and trigonal Se.", "In its magnetic order, a distortion shifts atoms by up to 0.01 Å, which is averaged out in the structure that is given.", "Its gap is called direct or indirect in the zone of the magnetic cell, which is twice as large as the crystal's primitive cell and folds its bands. r²SCAN puts the filled 5f levels of plutonium too high and the empty ones too low, so the real gap may be much wider than r²SCAN's.", "Spin–orbit coupling changes the gap by at most a third, and on average narrows the direct gaps by under a third of the least one, so the bands are taken not to be inverted by it. Its band edges weren't searched for again with spin–orbit coupling, so its gap with that may be too wide."]}, "run_times": {"relaxation_and_ground_state": ["The learned potential PET-OMat, first guess at the structure, which DFT may not use (12 atoms): 10 s on 4 vCPUs (Intel Xeon).", "r²SCAN+rVV10 single point, 5 runs (12 atoms, 48 k-points, spin-polarised): from 1.9 min to 3.8 min (both of those: light settings) on 4 vCPUs (Intel Xeon), summing to 13 min.", "r²SCAN+rVV10 single point, 10 runs (spin-polarised): from 17 s (12 atoms, 48 k-points, light settings) to 2.0 min (24 atoms, 24 k-points, light settings) on 16 vCPUs, summing to 12 min.", "r²SCAN+rVV10 relaxation, 4 runs (spin-polarised): from 48 s (12 atoms, 108 k-points, 2 steps) to 8.1 min (12 atoms, 81 k-points, 11 steps) on 16 vCPUs, summing to 20 min.", "r²SCAN+rVV10 single point with band energies, 4 runs (24 atoms, spin-polarised): from 85 s (60 k-points, bands at 9 k-points) to 15 min (20 k-points, bands at 13 k-points) on 16 vCPUs, summing to 24 min.", "r²SCAN+rVV10+SOC single point with band energies (24 atoms, 20 k-points, bands at 13 k-points): 68 min on 16 vCPUs (Intel Xeon).", "Together these used 34 vCPU-hours."]}}